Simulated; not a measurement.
{"formula": "MgBeSi2P4", "space_group": "I-4", "property": "electric field gradients and quadrupole couplings", "method": {"name": "r²SCAN", "program": "dft", "known_error": "In our tests on 74 crystals, 83 quadrupole couplings of various elements lay typically 10% from the measured ones, and within 25% four times in five, though small ones can be far off."}, "notes": ["The gradients are for atoms at rest. Vzz is the tensor's principal value of largest size. A coupling is the size of eQVzz/h, for the isotope's tabulated quadrupole moment Q (Stone, IAEA, INDC(NDS)-0833, 2021). A site's number counts its element's sites in the structure's order.", "The remaining notes are on the crystal's structure and ground state.", "The gap in r²SCAN is typically 20 to 30% too narrow, by our tests."], "values": {"sites": {"Mg": {"Vzz_1e21_V_per_m2": 0.19, "asymmetry": 0.0, "Vzz_axis": "along c", "isotope": "25Mg", "quadrupole_coupling_size_MHz": 0.912, "highest_NQR_line_MHz": 0.274}, "Be": {"Vzz_1e21_V_per_m2": 0.13, "asymmetry": 0.0, "isotope": "9Be", "quadrupole_coupling_size_MHz": 0.166, "highest_NQR_line_MHz": 0.083}, "Si1": {"Vzz_1e21_V_per_m2": -0.8, "asymmetry": 0.0}, "Si2": {"Vzz_1e21_V_per_m2": 0.98, "asymmetry": 0.0}, "P": {"Vzz_1e21_V_per_m2": -7.74, "asymmetry": 0.73}}}, "structure": {"cell": {"a": 5.368, "c": 10.417}, "sites": [["Mg", "2a", 0, 0, 0], ["Be", "2c", 0, 0.5, 0.25], ["Si", "2b", 0, 0, 0.5], ["Si", "2d", 0, 0.5, 0.75], ["P", "8g", 0.2288, 0.2354, 0.3657]], "relaxed_in": "r²SCAN", "starting_structure": "a calculated one from the Open Quantum Materials Database"}, "ground_state": {"method": "r²SCAN", "program": "dft", "energy_above_hull_meV_per_atom": 54, "magnetic_order": "none"}, "run_times": {"this_property": ["r²SCAN single point with electric field gradients (8 atoms, 245 k-points): 8 s on 4 vCPUs (Intel Xeon)."]}}